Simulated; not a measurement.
{"formula": "Ti3WGa2", "space_group": "P4/mmm", "property": "relaxed structure and formation energy", "method": {"name": "r²SCAN", "program": "dft", "known_error": "On alloys and other crystals with few anions or none in our tests, it missed measured formation enthalpies by 0.05 eV per atom and volumes by 1.5% on average. Its competing phases and elements may have used any of our builds. Put on one zero, their energies agreed within 0.13 meV per atom in nine of ten, but about one magnetic run in fifty ended in another state."}, "notes": ["A learned potential took the relaxation's first steps, and DFT finished it. No distortion of lower symmetry was looked for, except any that an order of spins or orbitals brings, so the crystal may be unstable against one.", "The values with spin–orbit coupling rest on a further run, with no atom moved and the spins started along c. All the others leave it out.", "The hull is built from a list of measured and predicted phases of these elements, in the same method. Most of those were relaxed by a learned potential and then loosely by DFT, which in a few left the potential's cell as it was.", "In our tests the cohesive energies of 22 transition metals missed by 0.4 eV per atom on average, and a compound carries its elements' errors in proportion.", "The states at the Fermi level are averaged over about 0.1 eV.", "A label such as Ti1 counts that element's sites, in the structure's order.", "The formation energy is relative to ω-Ti (lower in r²SCAN than its usual form), bcc W and α-Ga.", "Our list of phases has no other structure of this formula, so none was compared.", "r²SCAN can give a metal moments that are too large, or that the real one lacks, and can choose the wrong order."], "caution": "Some of these results are doubtful; see the notes after them.", "structure": {"cell": {"a": 3.242, "c": 9.009}, "sites": [["Ti", "1a", 0, 0, 0], ["Ti", "2g", 0, 0, 0.3365], ["W", "1d", 0.5, 0.5, 0.5], ["Ga", "2h", 0.5, 0.5, 0.1746]], "relaxed_in": "r²SCAN", "before_relaxation": {"source": "a calculated one from the Alexandria database", "space_group": "P4/mmm", "cell": {"a": 3.243, "c": 9.119}, "sites": [["Ti", "1a", 0, 0, 0], ["Ti", "2g", 0, 0, 0.3383], ["W", "1d", 0.5, 0.5, 0.5], ["Ga", "2h", 0.5, 0.5, 0.175]]}}, "values": {"formation_energy_eV_per_atom": -0.387, "energy_above_hull_meV_per_atom": 42, "cohesive_energy_eV_per_atom": 5.0, "band_gap_eV": 0.0, "states_at_fermi_level_per_eV_per_atom": 0.44, "unenhanced_sommerfeld_coefficient_mJ_per_K2_per_mol_of_atoms": 1.04, "density_g_per_cm3": 8.19, "volume_Å3_per_atom": 15.78, "magnetic_order": "ferromagnetic", "kind_of_order_is_decided_in_this_method": false, "net_moment_μB_per_formula_unit": 0.56, "formation_energy_with_spin_orbit_eV_per_atom": -0.38, "band_gap_with_spin_orbit_eV": 0.0, "states_at_fermi_level_with_spin_orbit_per_eV_per_atom": 0.48, "dimensions_of_bonding": 3, "is_polar": false, "nearest_neighbours_Å": {"Ti–Ga": 2.72, "Ti–W": 2.72}, "neighbours": {"Ti1": "8 Ga at 2.78 Å and 6 Ti (2 at 3.03 and 4 at 3.24 Å)", "Ti2": "4 Ga at 2.72 Å, 4 W at 2.72 Å and 6 Ti (1 at 2.95, 1 at 3.03 and 4 at 3.24 Å)", "W": "8 Ti at 2.72 Å, 2 Ga at 2.93 Å and 4 W at 3.24 Å", "Ga": "8 Ti (4 at 2.72 and 4 at 2.78 Å), 1 W at 2.93 Å and 1 Ga at 3.15 Å"}, "lowest_mixture_of_other_formulas": [{"formula": "Ti5Ga3", "space_group": "I4/mcm", "share_of_atoms": 0.622, "formation_energy_eV_per_atom": -0.507, "structure_is_from": "the Materials Project"}, {"formula": "TiGa", "space_group": "P4/mmm", "share_of_atoms": 0.2, "formation_energy_eV_per_atom": -0.527, "structure_is_from": "the Materials Project"}, {"formula": "TiW15", "space_group": "Pm-3m", "share_of_atoms": 0.178, "formation_energy_eV_per_atom": -0.043, "structure_is_from": "our own calculations"}], "energy_above_that_mixture_meV_per_atom": 42}, "notes_on_the_results": {"notes": ["The magnetic order is undecided, since the lowest states are too close to rank with confidence."]}, "run_times": {"relaxation_and_ground_state": ["The learned potential PET-MAD, first guess at the structure, which DFT may not use (6 atoms): 13 s on 4 vCPUs (AMD EPYC).", "r²SCAN single point, 10 runs: from 6 s (6 atoms, 324 k-points, light settings) to 28 s (12 atoms, 200 k-points, spin-polarised, light settings) on 4 vCPUs (AMD EPYC), summing to 2.6 min.", "r²SCAN single point, 3 runs (spin-polarised): from 15 s (12 atoms, 512 k-points) to 37 s (24 atoms, 256 k-points) on 16 vCPUs (AMD EPYC), summing to 71 s.", "r²SCAN relaxation, 3 runs (spin-polarised): from 9 s (6 atoms, 384 k-points, 5 steps) to 51 s (24 atoms, 108 k-points, 5 steps) on 16 vCPUs (AMD EPYC), summing to 75 s.", "r²SCAN single point, 2 runs (12 atoms, spin-polarised, light settings): 34 s (192 k-points) and 35 s (200 k-points) on 4 vCPUs (AMD EPYC).", "r²SCAN single point with band energies (6 atoms, 1,024 k-points, bands at 211 k-points, spin-polarised): 13 s on 16 vCPUs (AMD EPYC).", "r²SCAN single point with density of states (6 atoms, 200 k-points, 1,600-point k-mesh for the density of states, spin-polarised): 23 s on 4 vCPUs (AMD EPYC).", "r²SCAN+SOC single point with density of states (6 atoms, 200 k-points, 1,600-point k-mesh for the density of states): 16 s on 16 vCPUs (AMD EPYC).", "Together these used 64 vCPU-minutes."]}}